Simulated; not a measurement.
{"formula": "FeGe", "space_group": "P6/mmm", "property": "a calculation that gave no result", "of": "relaxed structure and ground state", "method": {"name": "OFR2", "program": "VASP 6.6.1", "in_general": "The crystal is relaxed with density functional theory in VASP, a plane-wave PAW code, using OFR2, a meta-GGA functional that takes the density's Laplacian in place of the orbitals' kinetic energy, with spin. DFT starts from a learned potential's guess (PET-MAD or PET-OMat) where that lies near the starting structure, and from the starting structure too where the guess goes far. A few collinear magnetic orders are tried wherever a moment survives, and the relaxation keeps the starting symmetry unless such an order lowers it. All this is at 0 K, for perfectly ordered crystals, without zero-point energy, spin–orbit coupling, a Hubbard U or long-range dispersion forces. VASP gives the energies, forces and stresses, and our own optimiser moves the atoms and the cell, with the stress corrected for the finite cutoff. In our tests 14 of 17 magnets with up to four atoms gave a result, for 4 to 38 core-hours each, and most larger ones hadn't after three hours on 16 CPUs. Its stress missed its energy's slope by enough to move the volumes of elemental H, Mn and Fe by 4 to 5%, and its forces on Zr were noisy by up to 0.08 eV/Å. Two elements that it doesn't take here converged in it to energies that seem too low by over 0.1 eV per atom, and a compound could do the same."}, "notes": ["Its times may leave out other runs that it had begun."], "structure": {"relaxed_in": null, "starting_structure": "a calculated one from the Materials Project", "before_relaxation": {"space_group": "P6/mmm", "cell": {"a": 4.998, "c": 4.116}, "sites": [["Fe", "3f", 0.5, 0, 0], ["Ge", "1a", 0, 0, 0], ["Ge", "2d", "1/3", "2/3", 0.5]]}}, "notes_on_the_results": {"notes": ["The electrons settled in another state when the bands were calculated."]}, "run_times": {"this_calculation": ["VASP, OFR2 single point, 9 runs (light settings): from 2.1 min (6 atoms, 392 k-points) to 16 min (12 atoms, 144 k-points, spin-polarised) on 4 vCPUs, summing to 61 min.", "VASP, OFR2 single point, 12 runs (spin-polarised): from 7.2 min (12 atoms, 144 k-points, light settings) to 55 min (12 atoms, 320 k-points) on 16 vCPUs, summing to 3.8 h.", "The learned potential PET-OMat, finite-difference Hessian to precondition DFT's relaxation, 8 runs: from 9 s (6 atoms) to 14 s (12 atoms) on 4 vCPUs (AMD EPYC), summing to 86 s.", "VASP, OFR2 relaxation, 6 runs (spin-polarised): from 31 min (6 atoms, 640 k-points, 3 steps) to 3.6 h (12 atoms, 384 k-points, 7 steps) on 16 vCPUs, summing to 9.2 h.", "VASP, OFR2 relaxation (12 atoms, 384 k-points, spin-polarised, 4 steps): 2.0 h on 32 vCPUs (AMD EPYC).", "VASP, OFR2 single point, with its SCF unconverged (6 atoms, 640 k-points, spin-polarised): 58 min on 16 vCPUs (AMD EPYC).", "VASP, check of an input that wasn't run, unfinished, 4 runs: 2 to 3 s each on 16 vCPUs, summing to 9 s.", "VASP, OFR2 relaxation, with its SCF unconverged, 4 runs (spin-polarised): from 68 min (6 atoms, 768 k-points) to 4.8 h (12 atoms, 384 k-points) on 16 vCPUs (AMD EPYC), summing to 13 h.", "VASP, OFR2 single point with band energies, 3 runs (12 atoms, 384 k-points, bands at 88 k-points, spin-polarised): 19 to 42 min each on 16 vCPUs (AMD EPYC), summing to 97 min.", "Together these used 525 vCPU-hours."]}}